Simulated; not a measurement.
{"formula": "MnNiPdAu", "space_group": "I-4m2", "property": "Bader charges", "method": {"name": "r²SCAN, with Bader's analysis of the density", "program": "our DFT code", "known_error": "In our tests on over 100 crystals, our DFT code's and VASP's mean charges of an element differed by 0.01 e in the median, and by about 0.3 e at most, in perchlorates, where our DFT code's match a calculation with all the electrons."}, "notes": ["A Bader charge is not an oxidation state: in a salt it's usually smaller, and in an alloy it also counts how the atoms share the space.", "Our own script averages the atoms' charges, and gives any maximum of the density on a bond between two like atoms of a non-metal or metalloid to those atoms.", "Electrons between the atoms, as in an electride, count as an atom's unless the density has a maximum there.", "The values leave out spin–orbit coupling.", "The remaining notes are on the crystal's structure and ground state.", "r²SCAN can give a metal moments that are too large, or that the real one lacks, and can choose the wrong order."], "structure": {"cell": {"a": 3.915, "c": 7.501}, "sites": [["Mn", "2a", 0, 0, 0], ["Ni", "2b", 0, 0, 0.5], ["Pd", "2c", 0, 0.5, 0.25], ["Au", "2d", 0, 0.5, 0.75]], "relaxed_in": "r²SCAN", "starting_structure": "a calculated one from the Alexandria database"}, "values": {"mean_charges_e": {"Mn": 0.95, "Ni": 0.14, "Pd": -0.41, "Au": -0.69}, "mean_basin_volumes_Å3": {"Mn": 10.6, "Ni": 11.9, "Pd": 16.3, "Au": 18.8}}, "ground_state": {"method": "r²SCAN", "program": "our DFT code", "energy_above_hull_meV_per_atom": 97, "magnetic_order": "antiferromagnetic"}, "run_times": {"this_property": ["Our DFT code, r²SCAN single point with Bader charges (8 atoms, 810 k-points, spin-polarised): 2.3 min on 4 vCPUs (Intel Xeon)."]}}